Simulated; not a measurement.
{"material": "amorphous SiO₂/largely crystalline HfO₂ with an oxide layer of 50% Po and 50% Zr", "family": "dipole layers between amorphous silica and largely crystalline hafnia", "design": {"dopant": "Zr", "codopant": "Po", "share": 50}, "added_cations_1e14_per_cm2": {"Po": 3.63, "Zr": 3.63}, "method": "Learned potentials made this structure. NEP89 quenched the two films, and PET-MAD relaxed them, and then, with every mass set to 25 u, melted the middle of the stack at 5000 K, held it at 3200 K for 4.5 ps, cooled it to 1400 K in 9 ps and then to 100 K, and relaxed it. r²SCAN at 500 eV (PAW, Γ point, dipole correction) then relaxed it for up to 12 steps, towards 0.12 eV/Å. Atoms tagged 0 stayed where the potentials put them, and those tagged 2 moved as one body. The undoped stacks' and crystalline oxides' values were calculated beforehand in the DFT code, with the same PAW files. A threshold shift is the vacuum step of a blank, which is the same stack with a layer of HfO₂, less this stack's.", "check_against_measurements": "This method missed its check: for six elements, differences between mean shifts were 0.32 V off, where 0.25 was allowed and predicting no change gives 0.44. That supports a large change's direction, and not its size. The other quantities are unchecked. No measured shift was compared for Po. No measured shift was compared for Zr.", "limits": "There is no silicon channel, gate metal or fixed charge, and the layer was put at the interface by hand. The potentials have no explicit long-range electrostatics. PET-MAD's energies favour large dipoles more than r²SCAN's do, so it probably exaggerates differences between layers. The slab's free faces can set its gap. The melt's height is fixed by an assumed volume for each oxide, which the added thickness mostly repeats.", "note": "This is one small glass. Its step scatters from glass to glass by 0.6 to 1.2 V, depending on the layer, so only the mean of many is a prediction. A state's shares are as the DFT code divides it among the atoms, and another division would give other shares.", "zero_of_the_shifts": "The blank only adds HfO₂ to HfO₂, which should shift nothing, yet its vacuum step lies 0.26 ± 0.05 V from that of the stack with no layer, for an unknown cause. So the zero of these shifts is unsure by about that much, and those from the blank were mostly more negative than the measured ones.", "threshold_shift_of_all_cells_V": {"mean": -0.656, "standard_error": 0.065, "cells": 125, "mean_from_the_stack_with_no_layer": -0.385}, "r2SCAN": {"vacuum_step_hafnia_less_silica_eV": -1.673, "slab_gap_eV": 2.796, "highest_filled_state_shares": {"O": 0.94, "Si": 0.0, "Hf": 0.05, "Zr": 0.01, "Po": 0.0}, "lowest_empty_state_shares": {"O": 0.45, "Si": 0.0, "Hf": 0.1, "Zr": 0.01, "Po": 0.45}, "threshold_shift_V": 0.582, "largest_force_left_eV_per_angstrom": 0.099, "dopants": {"Po": {"effective_coordination_number": 3.47, "oxygen_bond_angstrom": 2.058, "share_of_its_oxygens_on_Si": 0.0, "share_of_its_oxygens_on_Hf": 1.0}, "Zr": {"effective_coordination_number": 5.15, "oxygen_bond_angstrom": 2.07, "share_of_its_oxygens_on_Si": 0.35, "share_of_its_oxygens_on_Hf": 0.65}}, "Si_O_Si_bridges": 44, "oxygens_on_one_Si": 8, "O_O_bonds": 0}, "structure_from_the_learned_potentials": {"cell_angstrom": [10.5, 10.5, 30.0], "elements": "O O O Si O O Si Si O O O O O O Si O O Si Si O O O Si O O Si Si Si Si O O O Si Si O O O O O O O O O Si O Si O O O O O O Si Si Si O Si O Si O Si O O Si O Si Si O O O O O O O Hf Hf O O O Hf O O O Hf O Hf Hf O O O O Hf O Hf O O Hf O Hf O Hf O O Hf O Hf O O O O O O Hf O O O O Hf Hf Hf O O O O O Hf O Hf O O O Hf Hf Hf O O Hf O Hf O O O O O O Zr Po O Po O O O Zr O Po O O O O Po O Zr O Zr O O O O", "tags": "010101000100110001111001111100000010100001110011001100111000000011110011212111122111122221111111211112222122122221112211222111121211211221221121111111111111111111111111", "positions_angstrom": [[1.491, 1.993, 9.092], [2.449, 3.825, 10.742], [9.067, 2.102, 5.587], [6.239, 9.619, 11.054], [9.126, 8.83, 7.744], [1.996, 2.119, 13.866], [10.117, 4.784, 8.468], [3.852, 3.66, 6.756], [1.049, 8.034, 7.811], [5.254, 8.576, 10.368], [8.272, 7.332, 5.744], [5.706, 0.946, 8.314], [7.212, 2.085, 10.127], [0.383, 10.111, 9.319], [5.2, 6.271, 7.37], [8.322, 10.027, 5.549], [3.523, 3.583, 8.316], [0.565, 1.048, 10.02], [4.272, 1.403, 11.682], [0.478, 4.284, 12.562], [9.539, 8.896, 12.332], [2.605, 4.09, 5.843], [10.39, 8.672, 8.747], [1.06, 0.979, 11.567], [9.216, 6.202, 11.962], [8.454, 2.078, 11.178], [8.367, 9.84, 12.89], [9.741, 4.681, 11.638], [1.323, 4.971, 6.218], [8.034, 4.657, 5.94], [4.728, 7.453, 6.364], [4.507, 6.543, 8.818], [7.152, 0.854, 9.065], [3.943, 8.838, 6.66], [2.946, 7.697, 10.68], [4.949, 4.838, 6.666], [10.104, 4.704, 10.05], [9.481, 3.463, 7.764], [6.614, 1.457, 5.868], [8.233, 0.871, 7.846], [0.058, 4.29, 5.478], [7.336, 9.989, 9.908], [3.325, 0.334, 12.497], [4.028, 7.939, 9.511], [1.112, 4.947, 7.846], [1.286, 8.006, 6.198], [9.658, 1.791, 10.163], [3.804, 1.688, 10.173], [4.82, 10.1, 6.233], [6.773, 6.34, 7.631], [7.191, 2.234, 15.015], [10.109, 7.746, 10.036], [9.26, 3.594, 6.147], [5.319, 1.043, 6.723], [2.816, 2.832, 9.554], [3.281, 8.127, 13.494], [1.826, 0.752, 12.975], [9.29, 6.03, 7.829], [9.034, 8.709, 6.12], [0.013, 8.662, 5.47], [8.076, 6.075, 6.747], [2.578, 8.879, 5.81], [1.52, 6.485, 5.721], [8.101, 0.973, 6.223], [7.002, 9.054, 12.369], [2.681, 7.266, 12.248], [10.105, 7.547, 11.649], [1.062, 7.284, 12.281], [3.565, 8.89, 8.239], [4.25, 2.17, 6.327], [5.617, 0.51, 11.594], [8.404, 0.875, 12.287], [6.879, 5.362, 23.823], [2.157, 3.527, 20.413], [4.167, 5.599, 23.923], [6.785, 3.49, 16.613], [4.215, 9.513, 18.766], [3.216, 9.29, 21.78], [1.332, 9.036, 19.148], [4.284, 1.696, 23.963], [8.191, 0.248, 23.965], [3.44, 7.808, 16.458], [6.916, 10.37, 20.325], [10.462, 7.824, 17.926], [2.631, 4.312, 17.41], [6.948, 7.29, 23.137], [1.385, 3.555, 22.354], [5.245, 7.312, 24.356], [10.465, 3.48, 23.942], [0.887, 9.5, 16.787], [8.58, 3.538, 11.875], [1.028, 0.448, 18.252], [1.15, 7.178, 15.352], [2.475, 5.992, 16.151], [8.196, 1.573, 21.627], [2.81, 1.678, 18.047], [9.541, 9.07, 23.758], [6.405, 5.238, 17.761], [2.591, 5.266, 19.286], [9.022, 6.182, 18.062], [7.978, 8.789, 19.926], [8.008, 8.048, 24.53], [8.294, 6.172, 21.992], [9.157, 5.099, 23.517], [5.674, 1.946, 22.53], [5.719, 5.544, 19.58], [2.698, 2.106, 22.881], [4.877, 5.386, 22.108], [4.378, 5.543, 15.436], [2.313, 5.012, 23.36], [2.962, 10.488, 24.122], [8.466, 9.003, 22.048], [6.369, 3.868, 22.375], [2.135, 4.385, 14.892], [6.241, 0.021, 16.364], [2.106, 6.664, 20.77], [10.24, 6.759, 24.003], [4.156, 8.926, 23.592], [7.588, 6.659, 16.74], [8.133, 9.668, 16.477], [4.614, 3.647, 24.437], [5.475, 0.007, 24.083], [8.002, 3.286, 23.421], [6.129, 7.856, 15.485], [4.34, 4.085, 19.392], [8.987, 5.718, 20.129], [9.849, 7.52, 19.985], [9.368, 1.791, 23.3], [4.323, 2.733, 12.601], [0.189, 0.342, 23.91], [2.122, 0.65, 20.312], [4.907, 9.028, 16.998], [6.811, 0.106, 22.457], [3.027, 8.477, 19.945], [4.089, 6.72, 19.239], [2.86, 7.34, 23.818], [1.67, 0.21, 22.389], [7.114, 6.939, 20.0], [1.277, 6.817, 22.611], [5.782, 8.76, 22.19], [0.361, 1.818, 21.908], [0.048, 5.151, 21.869], [0.819, 8.786, 22.726], [4.777, 2.575, 15.921], [8.819, 3.669, 16.418], [2.596, 2.806, 16.032], [5.538, 6.432, 14.15], [7.032, 2.464, 18.234], [9.53, 2.158, 15.309], [0.865, 1.926, 16.521], [9.078, 7.899, 16.2], [9.498, 3.853, 19.72], [2.085, 8.933, 15.161], [1.124, 10.166, 13.9], [5.441, 1.023, 14.739], [6.986, 4.203, 20.55], [10.052, 1.159, 19.228], [1.491, 6.43, 18.027], [9.09, 9.37, 18.357], [3.61, 2.038, 19.849], [9.078, 0.874, 16.741], [8.465, 2.203, 19.669], [8.31, 10.02, 14.474], [2.457, 3.96, 12.724], [6.818, 8.369, 17.755], [3.783, 10.309, 15.688], [7.06, 5.385, 15.189], [3.309, 5.792, 12.572]]}, "structure_after_r2SCAN": {"cell_angstrom": [10.5, 10.5, 30.0], "elements": "O O O Si O O Si Si O O O O O O Si O O Si Si O O O Si O O Si Si Si Si O O O Si Si O O O O O O O O O Si O Si O O O O O O Si Si Si O Si O Si O Si O O Si O Si Si O O O O O O O Hf Hf O O O Hf O O O Hf O Hf Hf O O O O Hf O Hf O O Hf O Hf O Hf O O Hf O Hf O O O O O O Hf O O O O Hf Hf Hf O O O O O Hf O Hf O O O Hf Hf Hf O O Hf O Hf O O O O O O Zr Po O Po O O O Zr O Po O O O O Po O Zr O Zr O O O O", "tags": "010101000100110001111001111100000010100001110011001100111000000011110011212111122111122221111111211112222122122221112211222111121211211221221121111111111111111111111111", "positions_angstrom": [[1.491, 1.993, 9.092], [2.422, 3.784, 10.737], [9.067, 2.102, 5.587], [6.225, 9.615, 11.047], [9.126, 8.83, 7.744], [1.969, 2.001, 13.844], [10.117, 4.784, 8.468], [3.852, 3.66, 6.756], [1.049, 8.034, 7.811], [5.224, 8.564, 10.397], [8.272, 7.332, 5.744], [5.706, 0.946, 8.314], [7.187, 2.091, 10.114], [0.366, 10.111, 9.328], [5.2, 6.271, 7.37], [8.322, 10.027, 5.549], [3.523, 3.583, 8.316], [0.536, 1.062, 9.991], [4.245, 1.38, 11.622], [0.428, 4.256, 12.539], [9.511, 8.894, 12.283], [2.605, 4.09, 5.843], [10.39, 8.672, 8.747], [1.027, 1.018, 11.535], [9.165, 6.202, 11.954], [8.44, 2.103, 11.144], [8.373, 9.87, 12.848], [9.699, 4.686, 11.623], [1.323, 4.971, 6.218], [8.034, 4.657, 5.94], [4.728, 7.453, 6.364], [4.507, 6.543, 8.818], [7.152, 0.854, 9.065], [3.943, 8.838, 6.66], [2.895, 7.69, 10.638], [4.949, 4.838, 6.666], [10.094, 4.714, 10.05], [9.481, 3.463, 7.764], [6.614, 1.457, 5.868], [8.233, 0.871, 7.846], [0.058, 4.29, 5.478], [7.321, 9.981, 9.903], [3.299, 0.277, 12.393], [4.012, 7.935, 9.502], [1.112, 4.947, 7.846], [1.286, 8.006, 6.198], [9.639, 1.826, 10.121], [3.814, 1.68, 10.116], [4.82, 10.1, 6.233], [6.773, 6.34, 7.631], [6.951, 2.186, 14.852], [10.103, 7.729, 10.02], [9.26, 3.594, 6.147], [5.319, 1.043, 6.723], [2.811, 2.825, 9.534], [3.24, 8.022, 13.45], [1.803, 0.67, 12.9], [9.29, 6.03, 7.829], [9.034, 8.709, 6.12], [0.013, 8.662, 5.47], [8.076, 6.075, 6.747], [2.578, 8.879, 5.81], [1.52, 6.485, 5.721], [8.101, 0.973, 6.223], [6.985, 9.088, 12.383], [2.62, 7.212, 12.184], [10.06, 7.533, 11.625], [1.008, 7.249, 12.27], [3.565, 8.89, 8.239], [4.25, 2.17, 6.327], [5.607, 0.514, 11.576], [8.412, 0.892, 12.234], [6.829, 5.203, 23.582], [2.079, 3.314, 20.158], [4.116, 5.44, 23.682], [6.44, 3.405, 16.497], [4.208, 9.438, 18.618], [3.168, 9.145, 21.538], [1.319, 8.838, 18.788], [4.233, 1.537, 23.721], [8.14, 0.088, 23.724], [3.383, 7.677, 16.357], [6.944, 10.218, 20.046], [10.457, 7.613, 17.538], [2.73, 4.177, 17.273], [6.898, 7.13, 22.895], [1.334, 3.396, 22.112], [5.195, 7.153, 24.115], [10.414, 3.32, 23.701], [0.705, 9.546, 16.496], [8.529, 3.556, 11.849], [0.793, 0.276, 18.13], [0.997, 7.117, 15.548], [2.441, 5.851, 16.072], [8.108, 1.455, 21.397], [2.604, 1.505, 17.805], [9.491, 8.911, 23.517], [6.256, 5.2, 17.533], [2.568, 5.094, 19.165], [8.984, 6.08, 17.778], [8.024, 8.625, 19.688], [7.957, 7.888, 24.288], [8.244, 6.013, 21.751], [9.107, 4.94, 23.275], [5.624, 1.787, 22.288], [5.67, 5.428, 19.407], [2.647, 1.947, 22.64], [4.827, 5.227, 21.867], [4.283, 5.386, 15.178], [2.262, 4.853, 23.119], [2.911, 10.329, 23.881], [8.416, 8.844, 21.806], [6.318, 3.709, 22.133], [1.931, 4.312, 14.836], [6.155, -0.096, 16.166], [2.103, 6.534, 20.573], [10.19, 6.6, 23.761], [4.106, 8.767, 23.351], [7.53, 6.526, 16.475], [8.077, 9.588, 16.37], [4.564, 3.488, 24.196], [5.424, -0.152, 23.841], [7.952, 3.127, 23.18], [6.0, 7.756, 15.299], [4.318, 3.917, 19.302], [8.956, 5.544, 19.884], [9.829, 7.329, 19.754], [9.318, 1.632, 23.058], [4.272, 2.671, 12.589], [0.139, 0.182, 23.669], [2.051, 0.454, 20.074], [4.866, 8.907, 16.844], [6.76, -0.053, 22.216], [2.977, 8.341, 19.703], [4.054, 6.595, 19.034], [2.81, 7.18, 23.577], [1.62, 0.051, 22.148], [7.102, 6.796, 19.748], [1.226, 6.658, 22.37], [5.731, 8.601, 21.948], [0.312, 1.666, 21.682], [-0.002, 4.976, 21.596], [0.768, 8.627, 22.484], [4.541, 2.421, 15.778], [8.476, 3.659, 16.348], [2.377, 2.667, 15.932], [5.442, 6.351, 13.951], [6.649, 2.367, 18.092], [9.238, 2.137, 15.32], [0.571, 1.95, 16.437], [8.94, 7.819, 15.901], [9.346, 3.652, 19.387], [2.023, 8.859, 15.091], [1.117, 10.022, 13.739], [5.299, 0.926, 14.612], [6.957, 4.081, 20.331], [9.871, 0.916, 19.212], [1.411, 6.17, 17.923], [9.17, 9.203, 18.113], [3.512, 1.832, 19.54], [8.744, 0.932, 16.807], [8.264, 2.023, 19.41], [8.38, 10.123, 14.421], [2.394, 3.906, 12.709], [6.814, 8.28, 17.553], [3.669, 10.163, 15.576], [6.952, 5.318, 14.896], [3.227, 5.727, 12.468]]}, "run_times": ["melt and quench of 2 cells with the learned potential PET-MAD, 64 runs (168 atoms): 2,238 to 5,325 s each on 4 vCPUs (AMD EPYC, Intel Xeon).", "r²SCAN relaxation, 127 runs (168 atoms): 553 to 5,381 s each on 16 vCPUs (AMD EPYC, Intel Xeon).", "HSE06 single point, 4 runs (168 atoms): 785 to 1,457 s each on 16 vCPUs (AMD EPYC, Intel Xeon)."]}